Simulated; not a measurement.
{"material": "amorphous SiO₂/largely crystalline HfO₂ with an oxide layer of 50% Be and 50% Ga", "family": "dipole layers between amorphous silica and largely crystalline hafnia", "design": {"dopant": "Be", "codopant": "Ga", "share": 50}, "added_cations_1e14_per_cm2": {"Be": 3.63, "Ga": 3.63}, "method": "Learned potentials made this structure. NEP89 quenched the two films, and PET-MAD relaxed them, and then, with every mass set to 25 u, melted the middle of the stack at 5000 K, held it at 3200 K for 4.5 ps, cooled it to 1400 K in 9 ps and then to 100 K, and relaxed it. r²SCAN at 500 eV (PAW, Γ point, dipole correction) then relaxed it for up to 12 steps, towards 0.12 eV/Å. Atoms tagged 0 stayed where the potentials put them, and those tagged 2 moved as one body. The undoped stacks' and crystalline oxides' values were calculated beforehand in the DFT code, with the same PAW files. A threshold shift is the vacuum step of a blank, which is the same stack with a layer of HfO₂, less this stack's.", "check_against_measurements": "This method missed its check: for six elements, differences between mean shifts were 0.32 V off, where 0.25 was allowed and predicting no change gives 0.44. That supports a large change's direction, and not its size. The other quantities are unchecked. No measured shift was compared for Be. No measured shift was compared for Ga.", "limits": "There is no silicon channel, gate metal or fixed charge, and the layer was put at the interface by hand. The potentials have no explicit long-range electrostatics. PET-MAD's energies favour large dipoles more than r²SCAN's do, so it probably exaggerates differences between layers. The slab's free faces can set its gap. The melt's height is fixed by an assumed volume for each oxide, which the added thickness mostly repeats.", "note": "This is one small glass. Its step scatters from glass to glass by 0.6 to 1.2 V, depending on the layer, so only the mean of many is a prediction. A state's shares are as the DFT code divides it among the atoms, and another division would give other shares.", "zero_of_the_shifts": "The blank only adds HfO₂ to HfO₂, which should shift nothing, yet its vacuum step lies 0.26 ± 0.05 V from that of the stack with no layer, for an unknown cause. So the zero of these shifts is unsure by about that much, and those from the blank were mostly more negative than the measured ones.", "threshold_shift_of_all_cells_V": {"mean": 0.03, "standard_error": 0.076, "cells": 126, "mean_from_the_stack_with_no_layer": 0.293}, "r2SCAN": {"vacuum_step_hafnia_less_silica_eV": -1.086, "slab_gap_eV": 4.084, "highest_filled_state_shares": {"O": 0.94, "Si": 0.0, "Hf": 0.05, "Ga": 0.0, "Be": 0.01}, "lowest_empty_state_shares": {"O": 0.4, "Si": 0.0, "Hf": 0.59, "Ga": 0.0, "Be": 0.0}, "threshold_shift_V": -0.342, "largest_force_left_eV_per_angstrom": 0.075, "dopants": {"Be": {"effective_coordination_number": 2.96, "oxygen_bond_angstrom": 1.541, "share_of_its_oxygens_on_Si": 0.27, "share_of_its_oxygens_on_Hf": 0.82}, "Ga": {"effective_coordination_number": 3.76, "oxygen_bond_angstrom": 1.849, "share_of_its_oxygens_on_Si": 0.43, "share_of_its_oxygens_on_Hf": 0.64}}, "Si_O_Si_bridges": 38, "oxygens_on_one_Si": 19, "O_O_bonds": 0}, "structure_from_the_learned_potentials": {"cell_angstrom": [10.5, 10.5, 28.0], "elements": "O Si Si Si O O O Si O O O Si Si O Si O Si Si Si O Si O O Si O O O Si Si O O O O O Si O O Si O O Si O O O O Si O O Si O O O O Si O Si O O O Si Si O O Si O O O O O O O O O O O O O O O Hf O O O Hf O O O Hf O O Hf O Hf O O O O Hf O O O Hf O O Hf O O Hf Hf Hf O O O Hf O Hf O O O O O Hf Hf Hf Hf O O O Hf Hf O O Hf O O O Hf Hf Hf O Hf O O O Ga O Be Be Ga O O Ga Ga O O O O O Be Be O O", "tags": "001111000001101110010001101001100011101001111100110101001111100011011110122121111112121212212111211222211221211221212212121221111222122211212221111111111111111111", "positions_angstrom": [[3.377, 3.662, 5.855], [4.443, 4.417, 6.838], [7.061, 6.498, 9.062], [4.969, 7.072, 16.257], [7.608, 6.892, 12.613], [1.915, 3.565, 11.117], [4.053, 10.207, 8.303], [3.452, 9.07, 7.3], [10.32, 10.194, 5.668], [0.429, 7.787, 6.951], [9.6, 4.135, 7.166], [1.953, 10.256, 12.939], [5.281, 0.262, 9.142], [0.727, 4.237, 5.211], [1.427, 5.099, 18.223], [4.862, 0.202, 10.683], [0.952, 7.77, 11.302], [1.226, 7.245, 8.3], [0.24, 4.218, 8.285], [1.291, 4.212, 14.118], [5.361, 7.169, 6.783], [0.87, 9.965, 8.123], [9.397, 2.346, 5.177], [8.617, 7.164, 11.429], [0.66, 1.343, 9.988], [4.699, 8.564, 6.396], [7.838, 3.514, 10.955], [9.644, 3.925, 5.579], [10.428, 0.563, 8.798], [9.923, 7.965, 11.899], [9.164, 10.267, 9.499], [4.219, 6.012, 6.716], [7.773, 5.666, 7.81], [6.551, 6.678, 5.791], [1.918, 2.007, 10.78], [5.117, 3.418, 10.72], [10.121, 3.753, 9.695], [0.819, 9.331, 6.623], [4.813, 8.168, 12.275], [2.749, 7.837, 8.138], [1.814, 3.294, 6.057], [7.887, 7.831, 9.977], [2.018, 1.174, 12.174], [1.807, 9.048, 11.807], [4.75, 5.54, 16.798], [5.617, 3.256, 13.927], [6.019, 4.172, 6.446], [0.948, 5.666, 8.396], [7.77, 9.653, 10.024], [6.667, 9.956, 8.893], [9.992, 1.498, 7.545], [9.066, 5.828, 10.64], [1.41, 1.772, 5.647], [4.447, 2.806, 9.391], [2.364, 9.515, 6.172], [7.235, 5.285, 6.301], [1.657, 6.406, 11.776], [5.519, 1.804, 8.696], [0.708, 7.825, 9.712], [9.271, 4.249, 10.975], [6.398, 4.239, 11.218], [4.112, 3.984, 8.363], [5.928, 7.349, 8.311], [10.37, 1.303, 5.963], [6.45, 5.601, 10.261], [4.223, 2.754, 16.813], [1.483, 3.366, 7.655], [5.712, 1.721, 13.317], [4.068, 3.678, 14.116], [6.229, 4.358, 12.82], [3.155, 1.918, 9.745], [8.346, 4.826, 5.184], [6.404, 9.444, 13.993], [3.416, 5.395, 21.005], [10.414, 0.144, 21.002], [8.675, 1.285, 19.237], [6.914, 7.922, 20.815], [7.069, 5.448, 17.797], [4.804, 4.22, 18.977], [3.71, 8.815, 18.7], [5.028, 6.88, 19.155], [10.301, 1.729, 16.919], [4.894, 7.09, 14.609], [10.415, 3.921, 22.391], [2.108, 1.663, 15.811], [8.663, 2.627, 22.762], [8.198, 3.229, 17.405], [1.665, 1.258, 21.285], [8.838, 1.537, 14.301], [5.164, 7.88, 22.77], [3.416, 3.92, 22.388], [5.752, 9.356, 18.794], [5.166, 1.257, 21.285], [1.978, 4.962, 16.737], [2.065, 3.982, 19.16], [5.803, 1.683, 18.358], [3.413, 2.668, 20.801], [8.071, 10.276, 14.688], [9.359, 4.314, 15.308], [1.669, 5.067, 22.822], [3.415, 0.142, 20.999], [8.665, 6.513, 21.302], [1.664, 2.627, 22.756], [10.117, 6.972, 16.767], [10.127, 2.542, 18.703], [8.665, 10.324, 22.819], [10.416, 5.397, 21.009], [6.997, 7.534, 18.612], [10.414, 9.177, 22.397], [2.732, 3.48, 15.563], [1.416, 6.545, 18.99], [5.165, 2.626, 22.757], [10.407, 2.672, 20.804], [5.341, 10.43, 12.524], [5.165, 5.066, 22.82], [0.381, 8.337, 15.167], [10.406, 7.924, 20.816], [8.662, 7.881, 22.777], [7.316, 9.91, 11.527], [6.914, 2.67, 20.802], [6.436, 3.407, 15.336], [8.664, 1.26, 21.287], [8.913, 5.327, 17.088], [5.167, 6.509, 21.298], [6.916, 3.919, 22.39], [7.542, 0.348, 16.46], [1.27, 1.402, 19.066], [6.416, 7.687, 16.667], [7.222, 0.191, 18.358], [3.415, 9.175, 22.394], [6.917, 5.395, 21.007], [1.666, 10.322, 22.816], [10.416, 8.118, 18.526], [5.164, 10.322, 22.817], [1.662, 7.881, 22.769], [8.667, 5.068, 22.823], [6.046, 3.609, 17.354], [1.551, 0.486, 17.304], [6.915, 9.175, 22.396], [1.719, 9.166, 18.809], [1.665, 6.51, 21.299], [6.916, 0.142, 21.002], [3.413, 7.92, 20.814], [8.839, 6.646, 19.1], [8.912, 2.493, 15.815], [3.566, 0.208, 17.798], [4.447, 1.449, 17.595], [4.719, 5.601, 18.358], [6.21, 7.682, 13.38], [0.877, 10.019, 14.089], [8.485, 9.038, 18.512], [1.455, 4.714, 12.376], [3.47, 7.975, 13.534], [9.04, 8.6, 14.611], [3.484, 9.982, 13.504], [9.986, 4.241, 12.434], [3.771, 7.957, 16.927], [1.98, 7.475, 14.361], [10.24, 4.193, 14.051], [3.486, 3.74, 19.592], [0.335, 9.434, 16.82], [10.347, 4.529, 18.213]]}, "structure_after_r2SCAN": {"cell_angstrom": [10.5, 10.5, 28.0], "elements": "O Si Si Si O O O Si O O O Si Si O Si O Si Si Si O Si O O Si O O O Si Si O O O O O Si O O Si O O Si O O O O Si O O Si O O O O Si O Si O O O Si Si O O Si O O O O O O O O O O O O O O O Hf O O O Hf O O O Hf O O Hf O Hf O O O O Hf O O O Hf O O Hf O O Hf Hf Hf O O O Hf O Hf O O O O O Hf Hf Hf Hf O O O Hf Hf O O Hf O O O Hf Hf Hf O Hf O O O Ga O Be Be Ga O O Ga Ga O O O O O Be Be O O", "tags": "001111000001101110010001101001100011101001111100110101001111100011011110122121111112121212212111211222211221211221212212121221111222122211212221111111111111111111", "positions_angstrom": [[3.377, 3.662, 5.855], [4.443, 4.417, 6.838], [7.075, 6.507, 9.048], [5.213, 7.116, 16.162], [7.733, 6.883, 12.573], [1.998, 3.572, 10.986], [4.053, 10.207, 8.303], [3.452, 9.07, 7.3], [10.32, 10.194, 5.668], [0.429, 7.787, 6.951], [9.6, 4.135, 7.166], [2.094, 10.275, 12.853], [5.311, 0.264, 9.101], [0.727, 4.237, 5.211], [1.73, 5.169, 18.087], [4.958, 0.262, 10.657], [1.051, 7.794, 11.253], [1.226, 7.245, 8.3], [0.24, 4.218, 8.285], [1.52, 4.197, 13.983], [5.361, 7.169, 6.783], [0.87, 9.965, 8.123], [9.397, 2.346, 5.177], [8.731, 7.153, 11.387], [0.692, 1.327, 9.978], [4.699, 8.564, 6.396], [7.919, 3.498, 10.9], [9.644, 3.925, 5.579], [10.428, 0.563, 8.798], [10.033, 7.941, 11.888], [9.172, 10.266, 9.478], [4.219, 6.012, 6.716], [7.773, 5.666, 7.81], [6.551, 6.678, 5.791], [1.984, 2.001, 10.705], [5.206, 3.38, 10.673], [10.163, 3.711, 9.681], [0.819, 9.331, 6.623], [4.99, 8.203, 12.2], [2.749, 7.837, 8.138], [1.814, 3.294, 6.057], [7.95, 7.819, 9.94], [2.148, 1.2, 12.106], [1.91, 9.083, 11.709], [5.027, 5.585, 16.702], [5.849, 3.255, 13.857], [6.019, 4.172, 6.446], [0.948, 5.666, 8.396], [7.793, 9.622, 9.978], [6.679, 9.921, 8.859], [9.992, 1.498, 7.545], [9.147, 5.817, 10.592], [1.41, 1.772, 5.647], [4.498, 2.788, 9.352], [2.364, 9.515, 6.172], [7.235, 5.285, 6.301], [1.786, 6.421, 11.641], [5.556, 1.796, 8.616], [0.69, 7.851, 9.684], [9.346, 4.241, 10.96], [6.481, 4.22, 11.158], [4.112, 3.984, 8.363], [5.928, 7.349, 8.311], [10.37, 1.303, 5.963], [6.499, 5.599, 10.244], [4.479, 2.816, 16.737], [1.483, 3.366, 7.655], [5.963, 1.724, 13.26], [4.298, 3.657, 14.024], [6.385, 4.379, 12.752], [3.209, 1.885, 9.666], [8.346, 4.826, 5.184], [6.562, 9.487, 13.963], [3.752, 5.487, 20.864], [10.751, 0.236, 20.861], [9.016, 1.348, 19.103], [7.251, 8.014, 20.674], [7.353, 5.507, 17.684], [5.146, 4.296, 18.89], [4.01, 8.893, 18.59], [5.35, 6.948, 19.027], [10.614, 1.781, 16.791], [5.069, 7.121, 14.522], [10.752, 4.013, 22.25], [2.41, 1.651, 15.639], [9.0, 2.72, 22.621], [8.478, 3.276, 17.301], [2.002, 1.35, 21.143], [9.071, 1.574, 14.203], [5.501, 7.972, 22.629], [3.752, 4.012, 22.246], [6.054, 9.416, 18.678], [5.503, 1.349, 21.144], [2.235, 5.003, 16.59], [2.398, 4.08, 19.029], [6.072, 1.734, 18.288], [3.75, 2.761, 20.66], [8.259, 10.329, 14.594], [9.632, 4.342, 15.223], [2.006, 5.16, 22.68], [3.752, 0.234, 20.858], [9.002, 6.605, 21.161], [2.001, 2.719, 22.614], [10.388, 7.011, 16.643], [10.466, 2.603, 18.578], [9.002, 10.416, 22.677], [10.752, 5.489, 20.868], [7.3, 7.608, 18.467], [10.751, 9.269, 22.256], [2.976, 3.482, 15.452], [1.722, 6.619, 18.84], [5.502, 2.718, 22.616], [10.744, 2.765, 20.662], [5.491, 10.453, 12.479], [5.502, 5.158, 22.679], [0.556, 8.35, 15.063], [10.743, 8.016, 20.675], [8.999, 7.973, 22.636], [7.386, 9.886, 11.49], [7.25, 2.762, 20.661], [6.69, 3.421, 15.242], [9.001, 1.352, 21.146], [9.198, 5.373, 16.996], [5.504, 6.601, 21.157], [7.253, 4.012, 22.249], [7.792, 0.415, 16.374], [1.613, 1.485, 18.915], [6.672, 7.73, 16.532], [7.521, 0.262, 18.282], [3.752, 9.268, 22.253], [7.254, 5.488, 20.866], [2.003, 10.415, 22.674], [10.719, 8.189, 18.401], [5.501, 10.414, 22.675], [1.999, 7.973, 22.628], [9.004, 5.16, 22.681], [6.328, 3.655, 17.253], [1.849, 0.522, 17.167], [7.252, 9.267, 22.255], [2.014, 9.244, 18.696], [2.002, 6.602, 21.158], [7.253, 0.234, 20.861], [3.75, 8.012, 20.672], [9.146, 6.707, 18.962], [9.188, 2.518, 15.721], [3.863, 0.261, 17.665], [4.73, 1.506, 17.499], [5.07, 5.66, 18.253], [6.381, 7.74, 13.328], [1.029, 10.048, 14.01], [8.782, 9.107, 18.381], [1.613, 4.737, 12.251], [3.649, 7.998, 13.46], [9.207, 8.642, 14.546], [3.623, 9.991, 13.416], [10.12, 4.254, 12.382], [4.03, 8.013, 16.83], [2.132, 7.48, 14.21], [10.471, 4.188, 13.959], [3.812, 3.81, 19.451], [0.624, 9.461, 16.702], [10.652, 4.592, 18.112]]}, "run_times": ["melt and quench of 2 cells with the learned potential PET-MAD, 64 runs (162 atoms): 2,162 to 5,181 s each on 4 vCPUs (AMD EPYC, Intel Xeon).", "r²SCAN relaxation, 127 runs (162 atoms): 99 to 544 s each on 16 vCPUs (AMD EPYC, Intel Xeon).", "HSE06 single point, 4 runs (162 atoms): 390 to 727 s each on 16 vCPUs (AMD EPYC, Intel Xeon)."]}